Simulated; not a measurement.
{"formula": "Rb2TiI4F2", "space_group": "C2/m", "property": "Bader charges", "method": {"name": "r²SCAN+rVV10, with Bader's analysis of the density", "program": "our DFT code", "known_error": "In our tests on over 100 crystals, our DFT code's and VASP's mean charges of an element differed by 0.01 e in the median, and by about 0.3 e at most, in perchlorates, where our DFT code's match a calculation with all the electrons."}, "notes": ["A Bader charge is not an oxidation state: in a salt it's usually smaller, and in an alloy it also counts how the atoms share the space.", "Our own script averages the atoms' charges, and gives any maximum of the density on a bond between two like atoms of a non-metal or metalloid to those atoms.", "The values leave out spin–orbit coupling."], "caution": "The crystal's structure or ground state is in some doubt; see the notes after the results.", "structure": {"cell": {"a": 12.287, "b": 8.029, "c": 6.425, "beta": 102.3}, "sites": [["Rb", "4i", 0.3407, 0, 0.1745], ["Ti", "2a", 0, 0, 0], ["I", "8j", 0.104, 0.2452, 0.2802], ["F", "4i", 0.1221, 0, 0.881]], "relaxed_in": "r²SCAN+rVV10", "starting_structure": "a calculated one from the Alexandria database"}, "values": {"mean_charges_e": {"Rb": 0.85, "Ti": 2.06, "I": -0.59, "F": -0.71}, "mean_basin_volumes_Å3": {"Rb": 29.5, "Ti": 9.0, "I": 50.6, "F": 18.6}}, "ground_state": {"method": "r²SCAN+rVV10", "program": "our DFT code", "energy_above_hull_meV_per_atom": 48, "magnetic_order": "none"}, "notes_on_the_results": {"notes": ["The remaining notes are on the crystal's structure and ground state.", "The crystal's strongest bonds, judged by their lengths, formed layers before its relaxation, and now form a three-dimensional network.", "At its size, the gap in r²SCAN+rVV10 is typically 20 to 40% too narrow, by our tests, and can be under half the real one."]}, "run_times": {"this_property": ["Our DFT code, r²SCAN+rVV10 single point with Bader charges (9 atoms, 135 k-points): 64 s on 4 vCPUs (Intel Xeon)."]}}